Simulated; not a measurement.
{"formula": "C24H20CdN10O6", "space_group": "P-1", "property": "effective masses", "method": {"name": "r²SCAN+rVV10 without spin–orbit coupling or phonons, as the bare bands' conductivity masses, averaged over each edge's carriers at 300 K", "program": "The DFT code and BoltzTraP2 26.3.1", "known_error": "We have no test on crystals of molecules or on bands as narrow as its electrons', whose masses depend strongly on the functional, and whose real carriers often hop as small polarons."}, "notes": ["A carrier's mass is the harmonic mean over directions.", "The distance to the next band is the least at one k-point, among the states within 0.1 eV of the edge.", "Coordinates of k are in the reciprocal axes of the conventional cell.", "The remaining notes are on the crystal's structure and ground state.", "In a crystal of molecules, the gap in r²SCAN+rVV10 was typically 35 to 45% narrower than by G₀W₀ in our tests."], "caution": "The crystal's structure or ground state is in some doubt; see the notes after the results.", "values": {"electron_mass_mₑ": 3.3, "electron_masses_by_direction_mₑ": {"at 5° from [1−10]": 1.2, "at 6° from c": 24, "at 18° from [110]": 28}, "electron_density_of_states_mass_mₑ": 5.6, "effective_density_of_conduction_states_at_300_K_per_cm3": 3.3e+20, "conduction_bottom_at": "zone-boundary point k = (0, 0, 0.5)", "distance_to_the_next_conduction_band_eV": 0.11, "hole_mass_mₑ": 2.3, "hole_masses_by_direction_mₑ": {"at 16° from [1−10]": 1.2, "at 21° from [110]": 2.9, "at 8° from the normal to the ab plane": 12}, "hole_density_of_states_mass_mₑ": 2.7, "effective_density_of_valence_states_at_300_K_per_cm3": 1.1e+20, "valence_top_at": "Γ", "distance_to_the_next_valence_band_eV": 0.47}, "structure": {"cell": {"a": 7.708, "b": 8.693, "c": 9.647, "alpha": 70.61, "beta": 80.14, "gamma": 77.19}, "sites": [["Cd", "1a", 0, 0, 0], ["C", "2i", 0.1, 0.6736, 0.4401], ["C", "2i", 0.1221, 0.5883, 0.2296], ["C", "2i", 0.2223, 0.5363, 0.503], ["C", "2i", 0.2456, 0.4513, 0.2886], ["C", "2i", 0.3027, 0.4225, 0.4267], ["C", "2i", 0.2973, 0.9174, 0.5604], ["C", "2i", 0.3362, 0.408, 0.9378], ["C", "2i", 0.399, 0.9164, 0.3164], ["C", "2i", 0.4276, 0.8104, -0.0019], ["C", "2i", 0.442, 0.2809, 0.4848], ["C", "2i", 0.4344, 0.7899, 0.6114], ["C", "2i", 0.4633, 0.2122, 0.6356], ["O", "2i", 0.019, 0.1992, 0.1054], ["O", "2i", 0.0594, 0.1664, 0.756], ["O", "2i", 0.1485, 0.0992, 0.3671], ["N", "2i", 0.0544, 0.7006, 0.3031], ["N", "2i", 0.2447, 0.5258, 0.8696], ["N", "2i", 0.2955, 0.9065, 0.0044], ["N", "2i", 0.2794, 0.9793, 0.4135], ["N", "2i", 0.4221, 0.2787, 0.0273], ["H", "2i", 0.0323, 0.7663, 0.4929], ["H", "2i", 0.079, 0.1556, 0.1969], ["H", "2i", 0.0798, 0.7138, 0.8782], ["H", "2i", 0.0689, 0.6144, 0.1259], ["H", "2i", 0.1973, 0.976, 0.6295], ["H", "2i", 0.2551, 0.5221, 0.612], ["H", "2i", 0.2929, 0.3633, 0.2275], ["H", "2i", 0.3688, 0.2544, 0.7179], ["H", "2i", 0.3752, 0.9749, 0.202], ["H", "2i", 0.4398, 0.7419, 0.7296]], "relaxed_in": "r²SCAN+rVV10", "starting_structure": "a measured one from the Crystallography Open Database"}, "ground_state": {"method": "r²SCAN+rVV10", "program": "dft", "energy_above_hull_meV_per_atom": 342, "magnetic_order": "none"}, "notes_on_the_results": {"notes": ["The remaining notes are on the crystal's structure and ground state.", "Its volume ends 6% smaller and its cell's a ends 6% shorter than in the measured structure from which it began. The calculation leaves out thermal and zero-point expansion."]}, "run_times": {"this_property": ["r²SCAN+rVV10 single point with band energies, 5 runs (61 atoms, 18 k-points): from 28 s (bands at 50 k-points) to 1.7 min (bands at 320 k-points) on 16 vCPUs (Intel Xeon), summing to 6.6 min.", "BoltzTraP2, band interpolation and Boltzmann transport (61 atoms, 4 bands, 572 irreducible k-points): 5 s on 4 vCPUs (AMD EPYC).", "Together these used 1.8 vCPU-hours."]}}